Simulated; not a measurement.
{"formula": "Au2NiAl", "space_group": "P4mm", "property": "Mössbauer parameters", "of": {"nucleus": "197Au"}, "method": {"name": "r²SCAN", "program": "dft", "known_error": "Those of linear gold(I) were 11 to 38% too small, and those of square-planar gold(III) up to 1.9 mm/s off, most of all where the measured one is near zero."}, "notes": ["Spin–orbit coupling is left out, which can move the gradients at and beside Au. In our tests it moved some heavy elements' by next to nothing, and Bi's in Bi₂Se₃ by over half."], "caution": "Some of these results are doubtful; see the notes after them.", "structure": {"cell": {"a": 2.993, "c": 6.568}, "sites": [["Au", "1a", 0, 0, 0], ["Au", "1b", 0.5, 0.5, 0.3124], ["Ni", "1a", 0, 0, 0.5641], ["Al", "1b", 0.5, 0.5, 0.7453]], "relaxed_in": "r²SCAN", "starting_structure": "a calculated one from the Alexandria database"}, "values": {"sites": {"Au1": {"isomer_shift_mm_per_s": null, "quadrupole_splitting_mm_per_s": -0.75, "Vzz_1e21_V_per_m2": -7.03, "asymmetry": 0, "Vzz_axis": "along c (towards a neighbouring Ni)"}, "Au2": {"isomer_shift_mm_per_s": null, "quadrupole_splitting_mm_per_s": -0.01}}}, "ground_state": {"method": "r²SCAN", "program": "dft", "energy_above_hull_meV_per_atom": 62, "magnetic_order": "none"}, "notes_on_the_results": {"notes": ["The parameters are for atoms at rest. Velocities are for the γ ray of 77.3 keV. The splitting has the sign of eQVzz, for the ground level's tabulated quadrupole moment Q of +547 mb (Stone, IAEA, INDC(NDS)-0833, 2021). A site's number counts its element's sites in the structure's order.", "At Au1 the isomer shift comes out as +1.61 mm/s.", "At Au2 the isomer shift comes out as +0.53 mm/s.", "At Au2, a coarser mesh of k-points changes the quadrupole splitting by 0.01 mm/s.", "So its gradient, in 10²¹ V/m², isn't given as a value: Vzz = −0.133 along c (towards a neighbouring Al) and η = 0.", "By Löwdin's projections in the DFT code, Au1's d orbitals hold 9.66 electrons, and dxy + dx²−y² − (dxz + dyz)/2 − dz² is +0.01, with z along the axis of Vzz; Au2's d orbitals hold 9.74 electrons, and dxy + dx²−y² − (dxz + dyz)/2 − dz² is +0.04, with z along the axis of Vzz. These counts move charge from anions to cations, so they compare only between sites with like neighbours, and to about 0.03 electron. A positive imbalance makes Vzz more positive, but uneven p orbitals, which aren't counted, often outweigh it.", "The isomer shift is against a source in Pt, from the density at the nucleus by a straight line that is fitted to the measured shifts of 12 sites. It misses those by nearly a fifth of their range, so the shift isn't given as a value."]}, "run_times": {"this_property": ["r²SCAN single point with electric field gradients (4 atoms, 16,224 k-points): 2.6 min on 4 vCPUs (Intel Xeon).", "r²SCAN single point with electric field gradients on a coarser k-mesh as a check (4 atoms, 6,498 k-points): 36 s on 4 vCPUs (Intel Xeon).", "r²SCAN single point (4 atoms, 3,388 k-points): 29 s on 4 vCPUs (AMD EPYC).", "Together these used 15 vCPU-minutes."]}}